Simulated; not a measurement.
{"material": "amorphous Mg₀.₆Al₀.₄O₁.₀₃N₀.₁₁ on GaN", "family": "amorphous insulators on GaN and silicon carbide", "design": {"channel": "GaN", "host": "Mg", "guest": "Al", "share": 0.4, "nitrogen": 0.1}, "what": "one cell of amorphous Mg₀.₆Al₀.₄O₁.₀₃N₀.₁₁", "formula": "Al24Mg36N6O63", "method": "Quenched from the melt with the learned potential PET-MAD, which also gave the vibrations, and relaxed with its cell in r²SCAN (our DFT code). The gap with vibrations is from one snapshot, so its difference from the gap at rest is noisy. A gap is at Γ. It passes over one filled level for every 20 anions, and up to as many empty ones that are spread over fewer than ten atoms. The optical permittivity is from r²SCAN in VASP.", "check_against_measurements": {"summary": "Barriers for holes were compared with 18 photoemission values from three groups, mostly of simple oxides on GaN. A change of insulator within one group's values was 0.63 eV off, against 1.03 eV for predicting no change, but among the metal oxides alone it was hardly better than predicting no change. Barriers for electrons failed the same check (1.6 eV off, no better than no change), and oxynitrides, the interface's own dipole and the other properties are unchecked.", "properties": {"barrier for holes": {"bar": "missed, with an error in a change of 0.63 eV, where 0.5 was allowed and predicting no change gives 1.03", "least_change_taken_as_resolved": "0.65 eV"}}, "failed": {"barrier for electrons": "an error in a change of 1.63 eV, against a bar of 0.50 and 1.60 for predicting no change"}}, "known_limit": "Against 12 measured cases on GaN and SiC, ten of this method's conduction edges were within about 0.8 eV, as often high as low. MgO's was about 3 eV too low, and that of an oxide of Al and Ti 1.5 eV too high. So a change in the barrier for electrons between insulators was no better than predicting none.", "caveats": ["By our own rule, a cell is partly crystallised if its cations' strongest Bragg peak is over half a perfect crystal's. Glassy ones have 0.15 to 0.4 of it, and some lie between.", "The hybrid's gaps of these glasses can miss those of real films by about 2 eV either way. Silica's is 9.9 eV against a measured 8.9 (Afanas'ev and Stesmans, 2000), and MgO's barriers on GaN are 2.3 eV for holes and 0.1 for electrons, against a measured 1.2 and 2.8 (Supardan and colleagues, 2019)."], "quench_ps": 14.1, "partly_crystallised": false, "density_g_cm3": 2.865, "optical_permittivity_zz": 2.936, "gap_ev": {"r2scan": 2.68, "hse06": 3.56, "dielectric_dependent_pbe0": 5.071, "dielectric_dependent_pbe0_with_vibrations": 4.902}, "cations": {"Al": {"anions_around": 4.125, "median_bond_angstrom": 1.795}, "Mg": {"anions_around": 4.444, "median_bond_angstrom": 2.022}}, "largest_force_left_ev_angstrom": 0.018, "structure_from_learned_potential": {"lattice_angstrom": [[11.481, 0.0, 0.0], [0.0, 11.481, 0.0], [0.0, 0.0, 11.481]], "sites_fractional": [["O", 0.7931, 0.5608, 0.7968], ["Mg", 0.2472, 0.3121, 0.2539], ["O", 0.5769, 0.5157, 0.2783], ["Mg", 0.5591, 0.0129, 0.0199], ["O", 0.9418, 0.5377, 0.0215], ["O", 0.2429, 0.4414, 0.0057], ["O", 0.2239, 0.1486, 0.9234], ["O", 0.6268, 0.1538, 0.1008], ["Al", 0.5772, 0.7479, 0.5752], ["Al", 0.7437, 0.1921, 0.1799], ["O", 0.3027, 0.289, 0.6213], ["O", 0.2446, 0.4962, 0.2246], ["N", 0.2324, 0.5233, 0.6608], ["O", 0.6923, 0.4505, 0.9965], ["Mg", 0.2591, 0.1293, 0.5813], ["O", 0.4311, 0.2653, 0.2723], ["Mg", 0.4801, 0.2293, 0.1075], ["O", 0.8399, 0.7401, 0.3602], ["Al", 0.9978, 0.8428, 0.7087], ["Al", 0.4023, 0.1258, 0.3494], ["Al", 0.4663, 0.2317, 0.6123], ["Mg", 0.1508, 0.0485, 0.814], ["Mg", 0.6156, 0.7846, 0.0559], ["Mg", 0.8479, 0.3678, 0.2918], ["Al", 0.4817, 0.8579, 0.2944], ["Al", 0.1596, 0.7821, 0.482], ["O", 0.7486, 0.383, 0.6159], ["Al", 0.2057, 0.5218, 0.3703], ["Mg", 0.2559, 0.0888, 0.0973], ["Al", 0.9206, 0.0378, 0.8566], ["O", 0.9423, 0.9258, 0.5938], ["O", 0.3095, 0.7877, 0.5249], ["O", 0.5061, 0.6193, 0.6156], ["O", 0.7366, 0.9859, 0.4405], ["Al", 0.8381, 0.4134, 0.045], ["O", 0.2586, 0.1156, 0.2949], ["O", 0.7934, 0.4789, 0.186], ["O", 0.1536, 0.3483, 0.8294], ["O", 0.5108, 0.3567, 0.5237], ["Al", 0.9294, 0.5346, 0.8698], ["Mg", 0.9795, 0.0892, 0.5976], ["N", 0.3593, 0.7607, 0.2724], ["O", 0.3722, 0.7944, 0.7906], ["O", 0.4117, 0.0961, 0.0346], ["Al", 0.0891, 0.6067, 0.6433], ["Al", 0.644, 0.5227, 0.1342], ["Mg", 0.3543, 0.8891, 0.6526], ["Mg", 0.3692, 0.6329, 0.716], ["O", 0.3572, 0.5569, 0.4115], ["Mg", 0.9838, 0.7944, 0.2748], ["O", 0.0135, 0.1235, 0.2948], ["O", 0.9299, 0.0563, 0.0081], ["O", 0.4576, 0.2228, 0.7671], ["O", 0.8793, 0.77, 0.7703], ["Mg", 0.8198, 0.8467, 0.4983], ["O", 0.2029, 0.3728, 0.414], ["Mg", 0.0039, 0.1647, 0.1304], ["O", 0.0353, 0.9212, 0.8431], ["O", 0.0529, 0.5867, 0.803], ["Mg", 0.8743, 0.6398, 0.1415], ["Mg", 0.3815, 0.0997, 0.8588], ["O", 0.7261, 0.731, 0.5928], ["Mg", 0.6381, 0.5775, 0.8808], ["Al", 0.5058, 0.8503, 0.8416], ["Mg", 0.0741, 0.8523, 0.0192], ["O", 0.8649, 0.2763, 0.1275], ["O", 0.1566, 0.2475, 0.1116], ["Mg", 0.0531, 0.2757, 0.4515], ["O", 0.5399, 0.7518, 0.4203], ["Al", 0.5404, 0.314, 0.8563], ["O", 0.7839, 0.0182, 0.7916], ["O", 0.9255, 0.8318, 0.1157], ["O", 0.4903, 0.5592, 0.077], ["O", 0.471, 0.851, 0.9951], ["O", 0.673, 0.2339, 0.8451], ["O", 0.6154, 0.1435, 0.6199], ["O", 0.8957, 0.3766, 0.8836], ["O", 0.889, 0.1933, 0.5027], ["Mg", 0.8657, 0.085, 0.3748], ["O", 0.3624, 0.5839, 0.8797], ["O", 0.0469, 0.3328, 0.6263], ["O", 0.8026, 0.0487, 0.2108], ["Mg", 0.752, 0.8547, 0.8435], ["Al", 0.2023, 0.2948, 0.9692], ["Mg", 0.569, 0.0101, 0.5113], ["O", 0.2832, 0.0289, 0.7154], ["Al", 0.3922, 0.4823, 0.9892], ["O", 0.5778, 0.445, 0.7868], ["O", 0.1205, 0.1057, 0.4963], ["N", 0.4992, 0.0058, 0.3388], ["N", 0.126, 0.874, 0.352], ["Mg", 0.9072, 0.4203, 0.5649], ["Al", 0.2243, 0.822, 0.2003], ["Al", 0.3875, 0.7057, 0.4238], ["O", 0.4536, 0.3409, 0.9795], ["Mg", 0.7475, 0.3818, 0.7915], ["O", 0.1107, 0.7669, 0.6356], ["Al", 0.8312, 0.656, 0.6772], ["Al", 0.8399, 0.9555, 0.0888], ["Al", 0.1319, 0.0391, 0.3506], ["O", 0.1685, 0.953, 0.1275], ["O", 0.0129, 0.6269, 0.2408], ["O", 0.5274, 0.8829, 0.627], ["Mg", 0.956, 0.5949, 0.4041], ["Al", 0.6512, 0.1013, 0.7698], ["Mg", 0.406, 0.5783, 0.2301], ["O", 0.5454, 0.0047, 0.8375], ["Mg", 0.1286, 0.5758, 0.1223], ["N", 0.939, 0.5898, 0.5867], ["N", 0.1941, 0.7291, 0.066], ["Mg", 0.2005, 0.5235, 0.8543], ["Mg", 0.3357, 0.743, 0.9629], ["O", 0.1306, 0.6319, 0.4478], ["Al", 0.1877, 0.3719, 0.6773], ["Mg", 0.0009, 0.2919, 0.7859], ["O", 0.4121, 0.1291, 0.5076], ["O", 0.6213, 0.7474, 0.8555], ["Mg", 0.7296, 0.2369, 0.528], ["Mg", 0.3448, 0.4308, 0.5268], ["O", 0.7132, 0.2587, 0.3229], ["O", 0.7181, 0.9177, 0.0065], ["Mg", 0.6632, 0.9855, 0.2876], ["Mg", 0.5976, 0.4733, 0.6193], ["Mg", 0.6796, 0.7011, 0.2997], ["O", 0.0029, 0.1289, 0.7664], ["O", 0.7058, 0.6633, 0.1203], ["O", 0.9552, 0.4162, 0.4023], ["Mg", 0.5574, 0.3603, 0.3489], ["O", 0.6123, 0.841, 0.2178]]}, "structure_after_r2scan": {"lattice_angstrom": [[11.588, 0.164, 0.041], [0.164, 11.512, 0.043], [0.041, 0.043, 11.364]], "sites_fractional": [["O", 0.7916, 0.5621, 0.7953], ["Mg", 0.2469, 0.3153, 0.2523], ["O", 0.5611, 0.4885, 0.262], ["Mg", 0.5561, 0.008, 0.0244], ["O", 0.9377, 0.5353, 0.0206], ["O", 0.2524, 0.4353, 0.0024], ["O", 0.2216, 0.1492, 0.9248], ["O", 0.6225, 0.1399, 0.1209], ["Al", 0.5791, 0.7479, 0.5738], ["Al", 0.7467, 0.1895, 0.1776], ["O", 0.3005, 0.2892, 0.6259], ["O", 0.2504, 0.4978, 0.2224], ["N", 0.2299, 0.5222, 0.6597], ["O", 0.6953, 0.4563, 0.9968], ["Mg", 0.2571, 0.1326, 0.5862], ["O", 0.4236, 0.2603, 0.2756], ["Mg", 0.4805, 0.2288, 0.112], ["O", 0.8478, 0.7485, 0.3615], ["Al", 0.997, 0.8411, 0.7074], ["Al", 0.3945, 0.1242, 0.3531], ["Al", 0.4634, 0.2315, 0.6158], ["Mg", 0.1511, 0.0448, 0.8189], ["Mg", 0.6162, 0.7833, 0.0533], ["Mg", 0.8433, 0.3631, 0.2957], ["Al", 0.4822, 0.8603, 0.2924], ["Al", 0.1635, 0.7792, 0.4816], ["O", 0.7471, 0.3829, 0.6141], ["Al", 0.2111, 0.5237, 0.3693], ["Mg", 0.2568, 0.0903, 0.1003], ["Al", 0.9201, 0.036, 0.8548], ["O", 0.9427, 0.9264, 0.5912], ["O", 0.312, 0.78, 0.5284], ["O", 0.5065, 0.6216, 0.6122], ["O", 0.7304, 0.9885, 0.4365], ["Al", 0.8382, 0.4141, 0.0461], ["O", 0.2545, 0.1148, 0.2942], ["O", 0.7931, 0.4774, 0.1891], ["O", 0.1474, 0.35, 0.8315], ["O", 0.5072, 0.3548, 0.5262], ["Al", 0.9277, 0.5324, 0.8678], ["Mg", 0.982, 0.0872, 0.5969], ["N", 0.365, 0.7609, 0.2716], ["O", 0.3748, 0.796, 0.7904], ["O", 0.4117, 0.1012, 0.0353], ["Al", 0.0873, 0.6058, 0.6438], ["Al", 0.6442, 0.5233, 0.1358], ["Mg", 0.3553, 0.8904, 0.6505], ["Mg", 0.3628, 0.6381, 0.7085], ["O", 0.3591, 0.556, 0.4122], ["Mg", 0.9903, 0.7931, 0.2733], ["O", 0.0119, 0.1208, 0.2966], ["O", 0.9289, 0.0542, 0.007], ["O", 0.4571, 0.2268, 0.7721], ["O", 0.8785, 0.771, 0.7676], ["Mg", 0.8191, 0.8526, 0.5], ["O", 0.2021, 0.3752, 0.4134], ["Mg", 0.0042, 0.1604, 0.1299], ["O", 0.0351, 0.9182, 0.8415], ["O", 0.0511, 0.5865, 0.8051], ["Mg", 0.8739, 0.6355, 0.1454], ["Mg", 0.3804, 0.1026, 0.8597], ["O", 0.7268, 0.7339, 0.5908], ["Mg", 0.6338, 0.5788, 0.879], ["Al", 0.506, 0.8525, 0.8389], ["Mg", 0.0774, 0.8515, 0.0191], ["O", 0.8623, 0.2737, 0.1245], ["O", 0.1514, 0.2513, 0.1131], ["Mg", 0.0529, 0.275, 0.4504], ["O", 0.546, 0.7507, 0.4161], ["Al", 0.5422, 0.315, 0.8575], ["O", 0.7853, 0.0191, 0.7888], ["O", 0.9293, 0.8303, 0.1141], ["O", 0.4918, 0.5751, 0.0634], ["O", 0.4711, 0.8536, 0.9942], ["O", 0.6738, 0.2332, 0.8468], ["O", 0.613, 0.1438, 0.6214], ["O", 0.8941, 0.3756, 0.8821], ["O", 0.8883, 0.1904, 0.5033], ["Mg", 0.8632, 0.0824, 0.3749], ["O", 0.3588, 0.5833, 0.8733], ["O", 0.0467, 0.3313, 0.6254], ["O", 0.8069, 0.0466, 0.2104], ["Mg", 0.7506, 0.8564, 0.8415], ["Al", 0.1988, 0.2955, 0.9699], ["Mg", 0.5666, 0.0105, 0.5123], ["O", 0.2842, 0.0292, 0.719], ["Al", 0.3971, 0.4848, 0.9854], ["O", 0.5777, 0.4455, 0.787], ["O", 0.1231, 0.1036, 0.4982], ["N", 0.4914, 0.0043, 0.344], ["N", 0.1312, 0.8724, 0.3503], ["Mg", 0.9053, 0.4208, 0.5658], ["Al", 0.2283, 0.8238, 0.2012], ["Al", 0.395, 0.7025, 0.4235], ["O", 0.468, 0.3467, 0.9877], ["Mg", 0.7464, 0.3832, 0.7929], ["O", 0.1106, 0.7643, 0.635], ["Al", 0.831, 0.6572, 0.676], ["Al", 0.8406, 0.9532, 0.0879], ["Al", 0.1321, 0.0373, 0.3512], ["O", 0.1711, 0.9547, 0.1236], ["O", 0.014, 0.6241, 0.2397], ["O", 0.5268, 0.8822, 0.6273], ["Mg", 0.9602, 0.5927, 0.4041], ["Al", 0.6516, 0.1016, 0.7716], ["Mg", 0.4085, 0.5775, 0.2248], ["O", 0.5479, 0.0055, 0.8374], ["Mg", 0.133, 0.5794, 0.1234], ["N", 0.9404, 0.5887, 0.5864], ["N", 0.1994, 0.7294, 0.0682], ["Mg", 0.2012, 0.5229, 0.8533], ["Mg", 0.3435, 0.7392, 0.9653], ["O", 0.1318, 0.6328, 0.4445], ["Al", 0.1835, 0.3732, 0.6779], ["Mg", 0.0009, 0.2889, 0.7862], ["O", 0.4092, 0.1309, 0.5123], ["O", 0.6232, 0.7492, 0.8559], ["Mg", 0.7302, 0.2341, 0.5318], ["Mg", 0.3419, 0.4289, 0.5285], ["O", 0.7134, 0.2518, 0.3236], ["O", 0.7214, 0.9153, 0.005], ["Mg", 0.6514, 0.0065, 0.2798], ["Mg", 0.5939, 0.471, 0.6173], ["Mg", 0.692, 0.7319, 0.2989], ["O", 0.0038, 0.1265, 0.7666], ["O", 0.7031, 0.6654, 0.1354], ["O", 0.9518, 0.4136, 0.4015], ["Mg", 0.5502, 0.3475, 0.349], ["O", 0.6114, 0.8577, 0.2104]]}, "run_times": ["r²SCAN and HSE06 on the channel's crystal in our DFT code (4 atoms): 11 s on 16 vCPUs (Intel Xeon).", "melt, quench and vibrations of the glass with PET-MAD, 6 runs (129 atoms): 2,549 to 3,671 s each on 4 vCPUs (AMD EPYC).", "r²SCAN relaxation of the glass in our DFT code, 6 runs (129 atoms): 149 to 691 s each on 16 vCPUs (Intel Xeon).", "levels of the glass in our DFT code, once with HSE06 and twice with dielectric-dependent PBE0, 6 runs (129 atoms): 318 to 436 s each on 16 vCPUs (Intel Xeon).", "melt and quench of the insulator on the channel with PET-MAD, 10 runs (316 atoms): 1,097 to 2,435 s each on 16 vCPUs (AMD EPYC, Intel Xeon).", "r²SCAN relaxation of the stack in our DFT code, 10 runs (406 atoms): 398 to 680 s each on 16 vCPUs (Intel Xeon)."]}